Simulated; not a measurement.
{"formula": "La4Bi3Sb", "space_group": "P2/c", "property": "Mössbauer parameters", "of": {"nucleus": "121Sb"}, "method": {"name": "r²SCAN+rVV10", "program": "dft", "known_error": "In our tests its isomer shifts missed 16 measured ones by 0.5 mm/s on average, and its quadrupole couplings missed 83 measured ones of various elements, three of them Sb's, by 10% in the median."}, "notes": ["The parameters are for atoms at rest. Velocities are for the γ ray of 37.13 keV. The coupling is eQVzz, for the ground level's tabulated quadrupole moment Q of −543 mb (Stone, IAEA, INDC(NDS)-0833, 2021).", "The isomer shift is against InSb, from the density at the nucleus by a straight line that is fitted to the measured shifts of 16 sites. In our tests that line put InSb itself at +0.47 mm/s, and not at zero. How well it ranks similar crystals hasn't been tested.", "Spin–orbit coupling is left out, which can move the gradients at and beside Bi and Sb. In our tests it moved some heavy elements' by next to nothing, and Bi's in Bi₂Se₃ by over half."], "caution": "Some of these results are doubtful; see the notes after them.", "values": {"sites": {"Sb": {"isomer_shift_mm_per_s": 1.08, "quadrupole_coupling_mm_per_s": 0.09}}}, "structure": {"cell": {"a": 8.084, "b": 9.337, "c": 8.084, "beta": 109.47}, "sites": [["La", "4g", 0.2511, 0.1268, 0.0018], ["La", "4g", 0.2532, 0.3767, 0.4996], ["Bi", "2e", 0, 0.1252, 0.25], ["Bi", "2e", 0, 0.6249, 0.25], ["Bi", "2f", 0.5, 0.8748, 0.25], ["Sb", "2f", 0.5, 0.3752, 0.25]], "relaxed_in": "r²SCAN+rVV10", "starting_structure": "a calculated one from the Alexandria database"}, "ground_state": {"method": "r²SCAN+rVV10", "program": "dft", "energy_above_hull_meV_per_atom": 1, "magnetic_order": "none"}, "notes_on_the_results": {"notes": ["At Sb, a coarser mesh of k-points changes the quadrupole coupling by 0.05 mm/s.", "So its gradient, in 10²¹ V/m², isn't given as a value: Vzz = −0.21 at 21° to its shortest bond (to La) and η = 0.11.", "By Löwdin's projections, Sb's valence shell holds 1.56 s and 3.93 p electrons, of which the p orbital along the axis of Vzz holds 1.31 electrons, and the two across it 1.31 each on average. These counts move charge from anions to cations, so they compare only between sites with like neighbours, and to about 0.03 electron. In our tests an imbalance of under 0.2 electron followed the gradient poorly. In a few test crystals an s electron was worth about −19 mm/s of shift, and a p electron +1.", "The remaining notes are on the crystal's structure and ground state.", "Spin–orbit coupling takes the ground state's density of states at the Fermi level from 0.07 to 0.14 per eV per atom."]}, "run_times": {"this_property": ["r²SCAN+rVV10 single point with electric field gradients, 2 runs (16 atoms): 28 s (160 k-points) and 64 s (360 k-points) on 16 vCPUs.", "r²SCAN+rVV10 single point (16 atoms, 160 k-points): 61 s on 16 vCPUs (AMD EPYC).", "Together these used 41 vCPU-minutes."]}}